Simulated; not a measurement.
{"formula": "Sc4O4S3", "space_group": "Amm2", "property": "surface energy and band edges", "of": {"face": "(1 0 1)", "terminations": ["O2S, with Sc at 0.58 Å beneath it as cut", "S, with O at 0.60 Å beneath it as cut"]}, "method": {"name": "r²SCAN on a slab", "program": "dft"}, "notes": ["The cut breaks 8.3 Sc–O (2.09 to 2.17 Å), 8.3 Sc–S (2.81 to 3.02 Å) and 2.1 S–S (2.12 Å) bonds per nm², for the two new faces together.", "The slab's two sides differ, so its energy and stress are their means, and any pair of numbers is in the order of the terminations.", "The slab is bare and stoichiometric. A learned potential (PET-OMat) chose its cut.", "The remaining notes are on the crystal's structure and ground state.", "The gap in r²SCAN is typically 20 to 30% too narrow, by our tests."], "caution": "Some of these results are doubtful; see the notes after them.", "values": {"mean_surface_energy_J_per_m2": null, "ionisation_energy_eV": null, "electron_affinity_eV": null}, "structure": {"cell": {"a": 7.825, "b": 3.513, "c": 11.323}, "sites": [["Sc", "2a", 0, 0, 0], ["Sc", "2b", 0.5, 0, 0.0134], ["Sc", "4c", 0.2381, 0, 0.677], ["O", "2a", 0, 0, 0.5928], ["O", "2b", 0.5, 0, 0.6139], ["O", "4c", 0.2459, 0, 0.0767], ["S", "2a", 0, 0, 0.3191], ["S", "4c", 0.3642, 0, 0.3436]], "relaxed_in": "r²SCAN", "starting_structure": "a calculated one from the Alexandria database", "slab": {"atoms": 66, "thickness_A": 19.3, "surface_cell": {"a": 3.51, "b": 13.76, "gamma": 90.0}}}, "ground_state": {"method": "r²SCAN", "program": "dft", "energy_above_hull_meV_per_atom": 52, "magnetic_order": "none"}, "notes_on_the_results": {"notes": ["As cut, the slab has an electric field inside, from a polar cut or from charge that passes between its sides, and it wasn't relaxed. Another termination of this face needn't have one. Such a field tilts a slab's levels, and makes its energy depend on its thickness. So its figures are unreliable, and none is given as a value."], "on_the_method": {"known_error": "None applies, since it gives no value."}}, "run_times": {"this_property": ["The learned potential PET-OMat, first guess at the structure, which DFT may not use (11 atoms): 7 s on 4 vCPUs (Intel Xeon).", "The learned potential PET-OMat, screening and relaxations of candidate slabs, 4 runs (at most 128 atoms): from 1.8 min (1 face) to 6.1 min (13 faces) on 16 vCPUs, summing to 12 min.", "r²SCAN single point, 22 runs: from 9 s (22 atoms, 96 k-points) to 9.2 min (110 atoms, 48 k-points, cell with vacuum) on 16 vCPUs, summing to 40 min.", "r²SCAN single point, 11 runs: from 12 s (11 atoms, 144 k-points) to 1.7 min (44 atoms, 12 k-points, cell with vacuum) on 4 vCPUs (Intel Xeon), summing to 6.5 min.", "r²SCAN relaxation in a fixed cell, 7 runs (cell with vacuum): from 24 s (44 atoms, 10 k-points, 7 steps) to 4.0 min (110 atoms, 12 k-points, 8 steps) on 16 vCPUs, summing to 11 min.", "r²SCAN single point with band energies, 2 runs (66 atoms, 12 k-points, bands at 23 k-points, cell with vacuum): 49 to 53 s each on 16 vCPUs (AMD EPYC).", "r²SCAN single point with band energies, 2 runs (11 atoms, bands at 1 k-point): 8 s (81 k-points) and 8 s (48 k-points) on 4 vCPUs (Intel Xeon).", "HSE06 single point with band energies (11 atoms, 81 k-points, bands at 7 k-points): 17 s on 16 vCPUs (AMD EPYC).", "HSE06 single point, 3 runs (cell with vacuum): from 65 s (44 atoms, 8 k-points) to 3.7 min (66 atoms, 9 k-points) on 16 vCPUs, summing to 6.0 min.", "Together these used 19 vCPU-hours.", "These runs were for 8 cuts of its faces together."]}}